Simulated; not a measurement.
{"formula": "Ho2CF2", "space_group": "P-3m1", "property": "surface energy and band edges", "of": {"face": "(0 0 0 1)", "termination": "F, with Ho at 1.08 Å beneath it as cut"}, "method": {"name": "r²SCAN on a slab, with HSE06 for the band edges that are marked so", "program": "our DFT code", "known_error": "In our tests on ten faces, ionisation energies were on average 0.4 eV off in HSE06 and 0.8 in r²SCAN, and up to 1.1 and 1.7 too low (MgO), and seven faces' affinities 0.3 and 0.4 eV off on average, and up to 0.9 and 1.2; the surface energy is untested."}, "notes": ["The cut breaks 17.5 Ho–F (2.49 Å) bonds per nm², for the two new faces together.", "The band edges leave out the 4f levels of Ho, which may really lie in the gap and set the ionisation energy or the affinity.", "The slab is bare and stoichiometric. A learned potential (PET-OMat) chose its cut and starting positions, from which r²SCAN relaxed it, with its middle held. A reconstruction may have been missed.", "The remaining notes are on the crystal's structure and ground state.", "Ho is calculated as trivalent, with its 4f electrons held in the core, so their moment and levels are left out. Its PAW file is pslibrary's, regenerated with an added f projector that was set by agreement with VASP.", "The gap in r²SCAN is typically 20 to 30% too narrow, by our tests."], "structure": {"cell": {"a": 3.633, "c": 6.25}, "sites": [["Ho", "2d", "1/3", "2/3", 0.2144], ["C", "1a", 0, 0, 0], ["F", "2d", "1/3", "2/3", 0.6125]], "relaxed_in": "r²SCAN", "starting_structure": "a calculated one from the Materials Project", "slab": {"atoms": 15, "thickness_A": 18.7, "surface_cell": {"a": 3.63, "b": 3.63, "gamma": 120.0}}}, "values": {"surface_energy_J_per_m2": 0.38, "ionisation_energy_eV": 4.04, "electron_affinity_eV": 2.63, "ionisation_energy_hse06_eV": 4.37, "electron_affinity_hse06_eV": 2.44, "gap_at_face_eV": 1.42, "tensile_surface_stress_averaged_over_directions_N_per_m": 2.5, "outer_atoms_move_out_from_slab_middle_A": {"F": 0.01}}, "ground_state": {"method": "r²SCAN", "program": "our DFT code", "energy_above_hull_meV_per_atom": 0, "magnetic_order_without_4f_moments": "none"}, "run_times": {"this_property": ["The learned potential PET-OMat, first guess at the structure, which DFT may not use (5 atoms): 10 s on 4 vCPUs (AMD EPYC).", "The learned potential PET-OMat, screening and relaxations of candidate slabs (at most 128 atoms, 12 faces): 2.0 min on 16 vCPUs (AMD EPYC).", "Our DFT code, r²SCAN relaxation in a fixed cell, 2 runs (25 k-points, cell with vacuum): 10 s (10 atoms, 3 steps) and 12 s (15 atoms, 2 steps) on 4 vCPUs (AMD EPYC).", "Our DFT code, r²SCAN single point, 4 runs: from 5 s (5 atoms, 144 k-points) to 9 s (15 atoms, 36 k-points, cell with vacuum) on 4 vCPUs (AMD EPYC), summing to 25 s.", "Our DFT code, r²SCAN single point with band energies, 3 runs: from 5 s (5 atoms, 144 k-points, bands at 1 k-point) to 11 s (15 atoms, 36 k-points, bands at 16 k-points, cell with vacuum) on 4 vCPUs (AMD EPYC), summing to 22 s.", "Our DFT code, HSE06 single point with band energies (5 atoms, 243 k-points, bands at 3 k-points): 38 s on 16 vCPUs (AMD EPYC).", "Our DFT code, HSE06 single point (10 atoms, 16 k-points, cell with vacuum): 16 s on 16 vCPUs (AMD EPYC).", "Together these used 51 vCPU-minutes."]}}